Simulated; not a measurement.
{"title": "Diffusion of Sn through NbAl₃, by Al vacancies", "series": ["Guests in NbAl₃, on the Al site", "Sn in intermetallic compounds, on a host atom's site"], "method": "Plane-wave PAW DFT in our DFT code, in a neutral periodic cell of the ideal crystal, of fixed size, at 0 K, with no zero-point energy or spin–orbit coupling. The learned potential PET-OMat-S 1.0 proposed starting structures, and gives none of the values. r²SCAN relaxed them with quicker settings: a 2×2×2 k-mesh, a smearing of 0.2 eV, coarser grids, larger cores for a host's late metals, and plane waves that fade out around 390 eV. r²SCAN's energies are single points at those structures, on a 6×6×5 mesh (interpolated from a coarser one) with that cutoff at 390 eV and a search for lower electronic and magnetic states, and are extrapolated from a smearing of 0.1 eV to none. PBEsol, RPBE and optB86b-vdW gave single points on the coarse mesh, with spin only where r²SCAN has moments and with those structures stretched to each one's own lattice, and take r²SCAN's correction for the mesh.", "search": "The potential found 17 forms and tried 50 paths between them. r²SCAN then made 15 relaxations, screened the saddles that could matter by single points, and made 5 climbing-image elastic bands, from bent starts. No saddle's vibrations were calculated. The search allows one vacancy, within 5.2 Å of the guest, and at most one host atom on a wrong site, so it leaves out clusters of vacancies. This is diffusion through the perfect lattice, while in a real film grain boundaries are often much faster.", "definitions": "The migration barrier is the highest saddle of the lowest path found on which the guest can travel without end, over the defect's lowest form. The pair has to travel as a whole, so the vacancy must also get round the guest, or leave it and come back. A binding energy is positive where the two attract. The activation energies are the highest saddle over the lone guest on its site, with and without the cost of making the vacancy, and hold at low temperature while few guests are paired. But where a vacancy costs less than the binding energy, most guests on these sites are paired in equilibrium, so the one with equilibrium vacancies counts from the pair, and equals the migration barrier. Clusters aren't allowed for. A guest that prefers another sort of site has to pay that difference too. A removed host atom goes to a reservoir at either of two limits. Each is where the host meets that pure element (body-centred cubic Nb; face-centred cubic Al) or, if that comes first, where the other element's vacancies cost nothing. Each method has its own limits, which are named as in r²SCAN. These are outer bounds, which ignore antisites, the host's other compounds and any that the guest would form. A relaxation volume is by how much the defect would swell the crystal at a fixed shape (which the bulk modulus also assumes), and directions are on the conventional cell's three axes.", "known_errors": "Against measurements, the main method's activation energies with equilibrium vacancies, taken at a pure element's chemical potential or midway between the two and not at these records' narrower limits, were 51% off on average (2.25 eV, and at worst 101% too high, for Mo in MoSi₂) for 10 cases in TiC, ZrC, NbC, NiAl, MoSi₂, TiSi₂, CoSi₂ and TiN, and 9 were too high. That misses our mark for the values. The other functionals erred alike. The cell's size and the search's limits explain a part. The rest, which wasn't tested, is probably that real samples are off stoichiometry, and diffuse by clusters of defects or along boundaries. So diffusion in a real film may be many decades faster. The barrier wasn't checked apart from the other terms. In tests, a final mesh 1.6 times as dense moved 9 barriers by 0.01 eV on average (0.4% of their size, and 0.03 eV at most), and 21 vacancies' formation energies by 0.03 eV on average (1.4% of their size, and 0.13 eV at most). Cells of twice the size moved 14 barriers by 0.09 eV on average (3.0% of their size, and 0.39 eV at most), and 12 vacancies' formation energies by 0.07 eV on average (2.3% of their size, and 0.29 eV at most). VASP in our DFT code's place moved 7 barriers by 0.01 eV on average (0.3% of their size, and 0.02 eV at most), and 4 vacancies' formation energies by 0.01 eV on average (0.3% of their size, and 0.02 eV at most). The search can miss a lower path or form. Of 53 routes that a test searched again, twice as hard and with other potentials, 4 ended with a saddle or a resting form over 0.1 eV lower, and 2 with one that much higher, by up to 23% of the barrier. Binding energies are less sure in proportion. The denser mesh moved 7 of them by 0.03 eV on average (9% of their size, and 0.06 eV at most), and the larger cells moved 10 by 0.04 eV (10%, and 0.14 eV at most).", "host": {"name": "NbAl₃", "structure": "TiAl₃ type", "space_group": "I4/mmm (139)", "r²SCAN lattice constants, Å": [3.835, 3.835, 8.579], "r²SCAN bulk modulus, GPa": 136, "supercell": "108 sites, at least 11.5 Å from their images", "formation energy, eV per atom": {"r²SCAN": -0.48, "PBEsol": -0.42, "RPBE": -0.42, "optB86b-vdW": -0.42}, "r²SCAN mean Bader charges, e": {"Nb": -0.58, "Al": 0.19}, "r²SCAN chemical potentials, in eV from the pure elements'": {"Nb-rich": {"Nb": 0.0, "Al": -0.64}, "Al-rich": {"Nb": -1.93, "Al": 0.0}}}, "values": {"migration barrier, eV": {"r²SCAN": 1.14, "PBEsol": 0.95, "RPBE": 0.97, "optB86b-vdW": 0.92}, "vacancy's formation energy, eV": {"against pure Al": {"r²SCAN": 2.42, "PBEsol": 2.29, "RPBE": 2.06, "optB86b-vdW": 2.18}, "Nb-rich": {"r²SCAN": 1.78, "PBEsol": 1.73, "RPBE": 1.5, "optB86b-vdW": 1.62}, "Al-rich": {"r²SCAN": 2.42, "PBEsol": 2.29, "RPBE": 2.06, "optB86b-vdW": 2.18}}, "activation energy with equilibrium vacancies, eV": {"Nb-rich": {"r²SCAN": 2.49, "PBEsol": 2.27, "RPBE": 2.06, "optB86b-vdW": 2.13}, "Al-rich": {"r²SCAN": 3.13, "PBEsol": 2.84, "RPBE": 2.61, "optB86b-vdW": 2.69}}, "binding energy of the lowest pair, eV": {"r²SCAN": 0.43, "PBEsol": 0.41, "RPBE": 0.41, "optB86b-vdW": 0.4}, "activation energy at a fixed concentration of vacancies, eV": {"r²SCAN": 0.71, "PBEsol": 0.54, "RPBE": 0.56, "optB86b-vdW": 0.52}, "the path's highest hop that moves the guest": {"in which": "the guest moves 2.23 Å", "its top over the lowest pair, eV": {"r²SCAN": 1.01, "PBEsol": 0.86, "RPBE": 0.82, "optB86b-vdW": 0.82}}, "directions": "That barrier is for travel within the (0 0 1) plane or any equivalent. A vacancy that goes further than 5.2 Å from the guest wasn't tried, and might open more directions at that barrier.", "migration barrier in all three dimensions (an upper bound), eV": {"r²SCAN": 1.79, "PBEsol": 1.66, "RPBE": 1.6, "optB86b-vdW": 1.58}, "agreement": "r²SCAN, PBEsol, RPBE and optB86b-vdW put the migration barrier from 0.92 to 1.14 eV, a spread of 19% of r²SCAN's value."}, "rates": {"about": "Each is log₁₀ of a rate in s⁻¹, as ν exp(−E/kT) with that functional's energy. ν is 5 THz, the frequency in a sine-shaped well of the limiting hop's r²SCAN height, length and mass. That leaves out the entropy and the number of equivalent hops, which can add two or more decades, and an error of 0.1 eV is 0.75 decades at 400 °C.", "one pair's passages over the highest saddle": {"100 °C": {"r²SCAN": -2.7, "PBEsol": -0.1, "RPBE": -0.3, "optB86b-vdW": 0.3}, "400 °C": {"r²SCAN": 4.2, "PBEsol": 5.6, "RPBE": 5.5, "optB86b-vdW": 5.8}, "800 °C": {"r²SCAN": 7.3, "PBEsol": 8.2, "RPBE": 8.2, "optB86b-vdW": 8.4}}}, "the lowest form, in r²SCAN": {"form": "The guest is on a site of Al, 0.1 Å from its centre. Empty site: Al (2.8 Å from the guest).", "guest's nearest atoms' distances, Å": {"Al": [2.74, 2.74, 2.81, 2.81, 2.94, 3.01, 3.01], "Nb": [2.86, 2.86, 2.9, 2.98]}, "guest's Bader charge, e": -1.15, "guest's Bader volume, Å³": 25.2, "guest's moment, μB": 0.0, "relaxation volume, Å³": 3.4, "atoms around the guest (x y z from it, Å)": "Al -1.91 1.97 -0.04; Al -1.91 -1.97 -0.04; Al 2.02 1.96 -0.07; Al 2.02 -1.96 -0.07; Nb 0.10 1.96 2.08; Nb 0.10 -1.96 2.08; Nb -1.86 0.00 -2.23; Al 1.98 0.00 2.17; Nb 1.98 0.00 -2.23; Al 0.06 -1.94 -2.30; Al 0.06 1.94 -2.30"}, "the highest saddle, in r²SCAN": {"on a hop in which": "an atom of Al moves 2.38 Å", "that atom's nearest atoms' distances, Å": {"Nb": [2.62, 2.66], "Al": [2.63, 2.71, 2.82, 2.93, 3.06], "Sn": [2.92]}, "guest's nearest atoms' distances, Å": {"Al": [2.77, 2.78, 2.86, 2.92, 2.92, 2.99, 3.01, 3.01], "Nb": [2.86, 2.9, 2.94, 2.94]}, "guest's Bader charge, e": -1.05, "guest's Bader volume, Å³": 24.2, "guest's moment, μB": 0.0, "relaxation volume, Å³": 4.8, "atoms around the guest (x y z from it, Å)": "Al 2.03 -1.88 0.00; Al -2.00 1.94 0.01; Al 2.01 2.03 0.00; Nb 0.10 -1.83 2.20; Nb -1.83 0.10 -2.24; Al 0.05 -1.86 -2.24; Al -2.73 -1.03 -0.02; Nb 1.99 0.08 -2.16; Nb 0.07 2.00 2.16; Al -1.90 0.08 2.31; Al 0.07 2.03 -2.22; Al 2.02 0.09 2.23"}, "path": {"about": "Energies here are r²SCAN's with the quicker settings, over form A, which is the lowest with the final ones. These hops can be repeated without end, and each round advances the guest by 1.92 Å along [1 0 0] on average.", "forms": {"A": {"energy, eV": 0.0, "form": "The guest is on a site of Al, 0.1 Å from its centre. Empty site: Al (2.8 Å from the guest)."}, "B": {"energy, eV": 0.34, "form": "The guest is on a site of Al, 0.24 Å from its centre. Empty site: Al (2.5 Å from the guest)."}, "C": {"energy, eV": 0.74, "form": "The guest is on a site of Al, 0.02 Å from its centre. Empty site: Al (3.8 Å from the guest)."}}, "hops": [{"from": "B", "to": "C", "in which": "an atom of Al moves 2.38 Å", "top, eV": 1.13}, {"from": "C", "to": "B", "in which": "an atom of Al moves 2.38 Å", "top, eV": 1.13}, {"from": "B", "to": "B", "in which": "the guest moves 2.23 Å", "top, eV": 1.0}]}, "run_times": ["r²SCAN relaxation of the perfect supercell, in our DFT code (108 atoms): 38 s on 16 vCPUs (AMD EPYC).", "r²SCAN single points at the full cutoff, on the fine mesh with a search for lower electronic states, and on the coarse mesh, in our DFT code, 8 runs (107 to 108 atoms): 22 to 30 s each on one H100.", "single points in PBEsol, RPBE, optB86b-vdW, in our DFT code, 4 runs (107 to 108 atoms): 9 to 22 s each on one H100.", "relaxations of a reference crystal or molecule in each functional, in our DFT code, 8 runs (1 to 4 atoms): 5 to 50 s each on 8 vCPUs (AMD EPYC, Intel Xeon).", "a search for forms and paths with the learned potential PET-OMat-S 1.0, which only proposes structures (107 atoms): 206 s on 8 vCPUs (Intel Xeon).", "a stretch of the search for the lowest path, which is many r²SCAN relaxations and elastic bands, in our DFT code (107 atoms): 94 s on one H100.", "a search for single sites' forms with the learned potential PET-OMat-S 1.0, which only proposes structures, 2 runs (107 to 108 atoms): 88 to 276 s each on 4 vCPUs (AMD EPYC).", "r²SCAN relaxations of one site, in our DFT code, 2 runs (107 to 108 atoms): 93 to 128 s each on 8 vCPUs (AMD EPYC, AMD EPYC 9755)."]}